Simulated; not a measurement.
{"formula": "Tl4NpO5", "space_group": "I4/m", "property": "effective masses", "method": {"name": "r²SCAN without spin–orbit coupling or phonons, as the bare bands' conductivity masses, averaged over each edge's carriers at 300 K", "program": "The DFT code and BoltzTraP2 26.3.1", "known_error": "We have no test on magnets or on bands as narrow as its electrons', whose masses depend strongly on the functional, and whose real carriers often hop as small polarons."}, "notes": ["A carrier's mass is the harmonic mean over directions.", "The distance to the next band is the least at one k-point, among the states within 0.1 eV of the edge.", "The moments are held in their order, which a real crystal may have lost at 300 K. Another order, even of nearly the same energy, can halve or double a heavy mass.", "In reality an actinide's 5f bands are much changed by spin–orbit coupling and by correlation, which are left out, so the figures for any edge that is made of them are only a rough guide.", "The remaining notes are on the crystal's structure and ground state.", "A partly filled 5f shell has several states in r²SCAN, and a calculation can end in one that is up to 0.1 eV per atom above the lowest, with another gap and another ranking of the magnetic orders.", "The ground state's moments on neptunium are the spins alone, without the orbital moments that spin–orbit coupling brings. The real moments on neptunium, and their order, may be quite different, or they may vanish.", "r²SCAN puts the filled 5f levels of neptunium too high and the empty ones too low, so the real gap may be much wider than r²SCAN's, as it was by 1.5 to 2 eV in our tests of three dioxides.", "With spin–orbit coupling a gap in r²SCAN is usually too narrow, so it needn't be nearer the real one than the gap without.", "r²SCAN can choose the wrong magnetic order, or give one to a crystal that really has none."], "caution": "Some of these results are doubtful; see the notes after them.", "values": {"electron_mass_mₑ": 3.8, "electron_masses_by_direction_mₑ": {"in the ab plane": 11, "along c": 1.6}, "electron_density_of_states_mass_mₑ": 8.8, "effective_density_of_conduction_states_at_300_K_per_cm3": 6.5e+20, "distance_to_the_next_conduction_band_of_its_spin_eV": 0.0, "hole_mass_mₑ": 1.0, "hole_masses_by_direction_mₑ": {"in the ab plane": 1.0, "along c": 0.93}, "hole_density_of_states_mass_mₑ": 1.9, "effective_density_of_valence_states_at_300_K_per_cm3": 6.5e+19, "distance_to_the_next_valence_band_of_its_spin_eV": 0.13}, "structure": {"cell": {"a": 9.42, "c": 4.376}, "sites": [["Tl", "8h", 0.198, 0.4103, 0], ["Np", "2a", 0, 0, 0], ["O", "2b", 0, 0, 0.5], ["O", "8h", 0.1447, 0.841, 0]], "relaxed_in": "r²SCAN", "starting_structure": "a calculated one, made by putting other elements into a structure from the Materials Project or the Crystallography Open Database and relaxing it with the learned potential PET-OMat"}, "ground_state": {"method": "r²SCAN", "program": "dft", "energy_above_hull_meV_per_atom": 0, "magnetic_order": "antiferromagnetic"}, "notes_on_the_results": {"notes": ["HSE06 puts a band edge in another valley, so the masses may differ from these.", "The magnetic cell is twice as large as the crystal's primitive cell. That folds the bands, so the next band can be the same one, brought from another wavevector."]}, "run_times": {"this_property": ["r²SCAN single point with band energies, 5 runs (20 atoms, 96 k-points, spin-polarised): from 81 s (bands at 74 k-points) to 4.8 min (bands at 320 k-points) on 16 vCPUs, summing to 15 min.", "BoltzTraP2, band interpolation and Boltzmann transport (20 atoms, 20 bands, 606 irreducible k-points): 11 s on 4 vCPUs (AMD EPYC).", "Together these used 4.0 vCPU-hours."]}}